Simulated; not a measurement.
{"series": "Responses to fields and strains: AlN with n Mg on cation sites and n Ti on cation sites, in a cell of 48 formula units, stress-free", "what_changes": "the number n", "about": "These values are gathered from the members' own records, and the series may have further members that aren't given here. A pair of members is compared in the methods that have both. The methods disagree on it if two put it in opposite orders, each by more than any stated margin, and it's otherwise too close to tell if one is within that margin. Signs are counted likewise. A percentage is null where the mean size is within the margin. Agreement between methods doesn't show that they're right.", "quantities": [{"quantity": "the wurtzite phase's static permittivity along c", "methods_and_checks": ["DFT, for one domain at 0 K, from structures that the learned potential PET-MAD proposed. Each functional has its own relaxations. Against measurements, the static permittivity of stress-free cells in r²SCAN+rVV10 had errors of −35 to +15% (9 values) in AlN and its alloys."], "members": [{"member": "n = 0 (Al48N48)", "r²SCAN+rVV10": 9.15, "r²SCAN": 9.17, "PBEsol": 9.79, "LDA": 9.53, "HSE06": 9.15}, {"member": "n = 2 (Al44Mg2Ti2N48)", "r²SCAN+rVV10": 9.79, "r²SCAN": 9.81, "PBEsol": 10.51, "LDA": 10.24, "HSE06": 9.77}, {"member": "n = 4 (Al40Mg4Ti4N48)", "r²SCAN+rVV10": 10.92, "r²SCAN": 10.94, "PBEsol": 11.77, "LDA": 11.51, "HSE06": 10.87}, {"member": "n = 6 (Al36Mg6Ti6N48)", "r²SCAN+rVV10": 11.41, "r²SCAN": 11.42, "PBEsol": 12.33, "LDA": 12.09, "HSE06": 11.3}, {"member": "n = 8 (Al32Mg8Ti8N48)", "r²SCAN+rVV10": 11.67, "r²SCAN": 11.68, "PBEsol": 12.6, "LDA": 12.36, "HSE06": 11.55}, {"member": "n = 12 (Al24Mg12Ti12N48)", "r²SCAN+rVV10": 12.39, "r²SCAN": 12.36, "PBEsol": 13.41, "LDA": 13.25, "HSE06": 12.2}], "agreement": {"margin": 0.05, "all methods": {"on_each_member's_sign": {"agree": 6, "disagree": 0}, "on_each_pair's_order": {"agree": 15, "disagree": 0}}, "r²SCAN against r²SCAN+rVV10": {"on_each_member's_sign": {"agree": 6, "disagree": 0}, "on_each_pair's_order": {"agree": 15, "disagree": 0}, "mean_difference": 0.00833, "mean_absolute_difference_as_percent_of_the_mean_size": 0.2, "mean_absolute_difference_in_changes_between_members_as_percent_of_their_mean_size": 1.3}, "PBEsol against r²SCAN+rVV10": {"on_each_member's_sign": {"agree": 6, "disagree": 0}, "on_each_pair's_order": {"agree": 15, "disagree": 0}, "mean_difference": 0.847, "mean_absolute_difference_as_percent_of_the_mean_size": 7.8, "mean_absolute_difference_in_changes_between_members_as_percent_of_their_mean_size": 11.6}, "LDA against r²SCAN+rVV10": {"on_each_member's_sign": {"agree": 6, "disagree": 0}, "on_each_pair's_order": {"agree": 15, "disagree": 0}, "mean_difference": 0.608, "mean_absolute_difference_as_percent_of_the_mean_size": 5.6, "mean_absolute_difference_in_changes_between_members_as_percent_of_their_mean_size": 14.4}, "HSE06 against r²SCAN+rVV10": {"on_each_member's_sign": {"agree": 6, "disagree": 0}, "on_each_pair's_order": {"agree": 15, "disagree": 0}, "mean_difference": -0.0817, "mean_absolute_difference_as_percent_of_the_mean_size": 0.8, "mean_absolute_difference_in_changes_between_members_as_percent_of_their_mean_size": 5.9}}}, {"quantity": "the wurtzite phase's e33, in C/m²", "methods_and_checks": ["DFT, for one domain at 0 K, from structures that the learned potential PET-MAD proposed. Each functional has its own relaxations. Against measurements, the constants e of stress-free cells in r²SCAN+rVV10 had errors of −13 to +24% (14 values) in AlN and its alloys."], "members": [{"member": "n = 0 (Al48N48)", "r²SCAN+rVV10": 1.51, "r²SCAN": 1.46, "PBEsol": 1.59, "LDA": 1.64, "HSE06": 1.53}, {"member": "n = 2 (Al44Mg2Ti2N48)", "r²SCAN+rVV10": 1.61, "r²SCAN": 1.56, "PBEsol": 1.69, "LDA": 1.76, "HSE06": 1.62}, {"member": "n = 4 (Al40Mg4Ti4N48)", "r²SCAN+rVV10": 1.83, "r²SCAN": 1.77, "PBEsol": 1.93, "LDA": 2.02, "HSE06": 1.84}, {"member": "n = 6 (Al36Mg6Ti6N48)", "r²SCAN+rVV10": 1.96, "r²SCAN": 1.88, "PBEsol": 2.05, "LDA": 2.17, "HSE06": 1.93}, {"member": "n = 8 (Al32Mg8Ti8N48)", "r²SCAN+rVV10": 1.9, "r²SCAN": 1.82, "PBEsol": 1.98, "LDA": 2.11, "HSE06": 1.86}, {"member": "n = 12 (Al24Mg12Ti12N48)", "r²SCAN+rVV10": 2.08, "r²SCAN": 1.97, "PBEsol": 2.19, "LDA": 2.37, "HSE06": 2.01}], "agreement": {"margin": 0.015, "all methods": {"on_each_member's_sign": {"agree": 6, "disagree": 0}, "on_each_pair's_order": {"agree": 15, "disagree": 0}}, "r²SCAN against r²SCAN+rVV10": {"on_each_member's_sign": {"agree": 6, "disagree": 0}, "on_each_pair's_order": {"agree": 15, "disagree": 0}, "mean_difference": -0.0717, "mean_absolute_difference_as_percent_of_the_mean_size": 3.9, "mean_absolute_difference_in_changes_between_members_as_percent_of_their_mean_size": 10.3}, "PBEsol against r²SCAN+rVV10": {"on_each_member's_sign": {"agree": 6, "disagree": 0}, "on_each_pair's_order": {"agree": 15, "disagree": 0}, "mean_difference": 0.09, "mean_absolute_difference_as_percent_of_the_mean_size": 5.0, "mean_absolute_difference_in_changes_between_members_as_percent_of_their_mean_size": 5.5}, "LDA against r²SCAN+rVV10": {"on_each_member's_sign": {"agree": 6, "disagree": 0}, "on_each_pair's_order": {"agree": 15, "disagree": 0}, "mean_difference": 0.197, "mean_absolute_difference_as_percent_of_the_mean_size": 10.8, "mean_absolute_difference_in_changes_between_members_as_percent_of_their_mean_size": 25.2}, "HSE06 against r²SCAN+rVV10": {"on_each_member's_sign": {"agree": 6, "disagree": 0}, "on_each_pair's_order": {"agree": 15, "disagree": 0}, "mean_difference": -0.0167, "mean_absolute_difference_as_percent_of_the_mean_size": 1.7, "mean_absolute_difference_in_changes_between_members_as_percent_of_their_mean_size": 16.1}}}, {"quantity": "the wurtzite phase's d33 with its plane clamped, in pm/V", "methods_and_checks": ["DFT, for one domain at 0 K, from structures that the learned potential PET-MAD proposed. Each functional has its own relaxations. Against measurements, the constants d of stress-free cells in r²SCAN+rVV10 had errors of −22 to +28% (9 values) in AlN and its alloys."], "members": [{"member": "n = 0 (Al48N48)", "r²SCAN+rVV10": 3.92, "r²SCAN": 3.81, "PBEsol": 4.48, "LDA": 4.43, "HSE06": 4.02}, {"member": "n = 2 (Al44Mg2Ti2N48)", "r²SCAN+rVV10": 4.58, "r²SCAN": 4.44, "PBEsol": 5.25, "LDA": 5.25, "HSE06": 4.65}, {"member": "n = 4 (Al40Mg4Ti4N48)", "r²SCAN+rVV10": 5.88, "r²SCAN": 5.67, "PBEsol": 6.78, "LDA": 6.82, "HSE06": 5.94}, {"member": "n = 6 (Al36Mg6Ti6N48)", "r²SCAN+rVV10": 7.14, "r²SCAN": 6.82, "PBEsol": 8.21, "LDA": 8.46, "HSE06": 7.04}, {"member": "n = 8 (Al32Mg8Ti8N48)", "r²SCAN+rVV10": 7.33, "r²SCAN": 6.98, "PBEsol": 8.43, "LDA": 8.74, "HSE06": 7.16}, {"member": "n = 12 (Al24Mg12Ti12N48)", "r²SCAN+rVV10": 9.96, "r²SCAN": 9.24, "PBEsol": 11.67, "LDA": 12.67, "HSE06": 9.4}], "agreement": {"margin": 0.05, "all methods": {"on_each_member's_sign": {"agree": 6, "disagree": 0}, "on_each_pair's_order": {"agree": 15, "disagree": 0}}, "r²SCAN against r²SCAN+rVV10": {"on_each_member's_sign": {"agree": 6, "disagree": 0}, "on_each_pair's_order": {"agree": 15, "disagree": 0}, "mean_difference": -0.308, "mean_absolute_difference_as_percent_of_the_mean_size": 4.8, "mean_absolute_difference_in_changes_between_members_as_percent_of_their_mean_size": 9.5}, "PBEsol against r²SCAN+rVV10": {"on_each_member's_sign": {"agree": 6, "disagree": 0}, "on_each_pair's_order": {"agree": 15, "disagree": 0}, "mean_difference": 1.0, "mean_absolute_difference_as_percent_of_the_mean_size": 15.5, "mean_absolute_difference_in_changes_between_members_as_percent_of_their_mean_size": 18.2}, "LDA against r²SCAN+rVV10": {"on_each_member's_sign": {"agree": 6, "disagree": 0}, "on_each_pair's_order": {"agree": 15, "disagree": 0}, "mean_difference": 1.26, "mean_absolute_difference_as_percent_of_the_mean_size": 19.5, "mean_absolute_difference_in_changes_between_members_as_percent_of_their_mean_size": 34.2}, "HSE06 against r²SCAN+rVV10": {"on_each_member's_sign": {"agree": 6, "disagree": 0}, "on_each_pair's_order": {"agree": 15, "disagree": 0}, "mean_difference": -0.1, "mean_absolute_difference_as_percent_of_the_mean_size": 2.7, "mean_absolute_difference_in_changes_between_members_as_percent_of_their_mean_size": 10.5}}}, {"quantity": "the wurtzite phase's thickness coupling kt², in %", "methods_and_checks": ["DFT, for one domain at 0 K, from structures that the learned potential PET-MAD proposed. Each functional has its own relaxations. Against measurements, the coupling of stress-free cells in r²SCAN+rVV10 had errors of −4 to +94% (7 values) in AlN and its alloys."], "members": [{"member": "n = 0 (Al48N48)", "r²SCAN+rVV10": 6.8, "r²SCAN": 6.4, "PBEsol": 7.6, "LDA": 7.9, "HSE06": 7.1}, {"member": "n = 2 (Al44Mg2Ti2N48)", "r²SCAN+rVV10": 7.8, "r²SCAN": 7.4, "PBEsol": 8.7, "LDA": 9.2, "HSE06": 8.0}, {"member": "n = 4 (Al40Mg4Ti4N48)", "r²SCAN+rVV10": 10.0, "r²SCAN": 9.4, "PBEsol": 11.1, "LDA": 11.9, "HSE06": 10.2}, {"member": "n = 6 (Al36Mg6Ti6N48)", "r²SCAN+rVV10": 12.2, "r²SCAN": 11.3, "PBEsol": 13.4, "LDA": 14.7, "HSE06": 12.0}, {"member": "n = 8 (Al32Mg8Ti8N48)", "r²SCAN+rVV10": 11.9, "r²SCAN": 10.9, "PBEsol": 13.0, "LDA": 14.4, "HSE06": 11.5}, {"member": "n = 12 (Al24Mg12Ti12N48)", "r²SCAN+rVV10": 15.9, "r²SCAN": 14.3, "PBEsol": 17.7, "LDA": 20.4, "HSE06": 14.9}], "agreement": {"margin": 0.15, "all methods": {"on_each_member's_sign": {"agree": 6, "disagree": 0}, "on_each_pair's_order": {"agree": 15, "disagree": 0}}, "r²SCAN against r²SCAN+rVV10": {"on_each_member's_sign": {"agree": 6, "disagree": 0}, "on_each_pair's_order": {"agree": 15, "disagree": 0}, "mean_difference": -0.817, "mean_absolute_difference_as_percent_of_the_mean_size": 7.6, "mean_absolute_difference_in_changes_between_members_as_percent_of_their_mean_size": 13.4}, "PBEsol against r²SCAN+rVV10": {"on_each_member's_sign": {"agree": 6, "disagree": 0}, "on_each_pair's_order": {"agree": 15, "disagree": 0}, "mean_difference": 1.15, "mean_absolute_difference_as_percent_of_the_mean_size": 10.7, "mean_absolute_difference_in_changes_between_members_as_percent_of_their_mean_size": 9.7}, "LDA against r²SCAN+rVV10": {"on_each_member's_sign": {"agree": 6, "disagree": 0}, "on_each_pair's_order": {"agree": 15, "disagree": 0}, "mean_difference": 2.32, "mean_absolute_difference_as_percent_of_the_mean_size": 21.5, "mean_absolute_difference_in_changes_between_members_as_percent_of_their_mean_size": 34.5}, "HSE06 against r²SCAN+rVV10": {"on_each_member's_sign": {"agree": 6, "disagree": 0}, "on_each_pair's_order": {"agree": 15, "disagree": 0}, "mean_difference": -0.15, "mean_absolute_difference_as_percent_of_the_mean_size": 3.6, "mean_absolute_difference_in_changes_between_members_as_percent_of_their_mean_size": 14.4}}}, {"quantity": "the wurtzite phase's C33, in GPa", "methods_and_checks": ["DFT, for one domain at 0 K, from structures that the learned potential PET-MAD proposed. Each functional has its own relaxations. Against measurements, the stiffness of stress-free cells in r²SCAN+rVV10 had errors of −16 to +14% (19 values) in AlN and its alloys."], "members": [{"member": "n = 0 (Al48N48)", "r²SCAN+rVV10": 384.0, "r²SCAN": 384.0, "PBEsol": 354.0, "LDA": 371.0, "HSE06": 381.0}, {"member": "n = 2 (Al44Mg2Ti2N48)", "r²SCAN+rVV10": 350.0, "r²SCAN": 350.0, "PBEsol": 321.0, "LDA": 336.0, "HSE06": 348.0}, {"member": "n = 4 (Al40Mg4Ti4N48)", "r²SCAN+rVV10": 312.0, "r²SCAN": 312.0, "PBEsol": 285.0, "LDA": 296.0, "HSE06": 310.0}, {"member": "n = 6 (Al36Mg6Ti6N48)", "r²SCAN+rVV10": 274.0, "r²SCAN": 276.0, "PBEsol": 250.0, "LDA": 257.0, "HSE06": 274.0}, {"member": "n = 8 (Al32Mg8Ti8N48)", "r²SCAN+rVV10": 259.0, "r²SCAN": 261.0, "PBEsol": 235.0, "LDA": 241.0, "HSE06": 260.0}, {"member": "n = 12 (Al24Mg12Ti12N48)", "r²SCAN+rVV10": 209.0, "r²SCAN": 214.0, "PBEsol": 188.0, "LDA": 187.0, "HSE06": 214.0}], "agreement": {"margin": 1.5, "all methods": {"on_each_member's_sign": {"agree": 6, "disagree": 0}, "on_each_pair's_order": {"agree": 15, "disagree": 0}}, "r²SCAN against r²SCAN+rVV10": {"on_each_member's_sign": {"agree": 6, "disagree": 0}, "on_each_pair's_order": {"agree": 15, "disagree": 0}, "mean_difference": 1.5, "mean_absolute_difference_as_percent_of_the_mean_size": 0.5, "mean_absolute_difference_in_changes_between_members_as_percent_of_their_mean_size": 2.8}, "PBEsol against r²SCAN+rVV10": {"on_each_member's_sign": {"agree": 6, "disagree": 0}, "on_each_pair's_order": {"agree": 15, "disagree": 0}, "mean_difference": -25.8, "mean_absolute_difference_as_percent_of_the_mean_size": 8.7, "mean_absolute_difference_in_changes_between_members_as_percent_of_their_mean_size": 5.3}, "LDA against r²SCAN+rVV10": {"on_each_member's_sign": {"agree": 6, "disagree": 0}, "on_each_pair's_order": {"agree": 15, "disagree": 0}, "mean_difference": -16.7, "mean_absolute_difference_as_percent_of_the_mean_size": 5.6, "mean_absolute_difference_in_changes_between_members_as_percent_of_their_mean_size": 4.9}, "HSE06 against r²SCAN+rVV10": {"on_each_member's_sign": {"agree": 6, "disagree": 0}, "on_each_pair's_order": {"agree": 15, "disagree": 0}, "mean_difference": -0.167, "mean_absolute_difference_as_percent_of_the_mean_size": 0.7, "mean_absolute_difference_in_changes_between_members_as_percent_of_their_mean_size": 4.3}}}]}